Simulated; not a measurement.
{"formula": "C12H15NOS", "space_group": "P-1", "property": "effective masses", "method": {"name": "r²SCAN+rVV10 without spin–orbit coupling or phonons, as the bare bands' conductivity masses, averaged over each edge's carriers at 300 K", "program": "The DFT code and BoltzTraP2 26.3.1"}, "notes": ["A carrier's mass is the harmonic mean over directions.", "The distance to the next band is the least at one k-point, among the states within 0.1 eV of the edge.", "Coordinates of k are in the reciprocal axes of the conventional cell.", "The remaining notes are on the crystal's structure and ground state.", "In a crystal of molecules, the gap in r²SCAN+rVV10 was typically 35 to 45% narrower than by G₀W₀ in our tests."], "caution": "Some of these results are doubtful; see the notes after them.", "structure": {"cell": {"a": 7.769, "b": 7.655, "c": 10.144, "alpha": 111.36, "beta": 107.07, "gamma": 92.82}, "sites": [["C", "2i", 0.0096, 0.2702, 0.0354], ["C", "2i", 0.12, 0.155, 0.9634], ["C", "2i", 0.1532, 0.6913, 0.0408], ["C", "2i", 0.2358, 0.6912, 0.6283], ["C", "2i", 0.261, 0.5714, 0.9547], ["C", "2i", 0.2938, 0.1283, 0.064], ["C", "2i", 0.2864, 0.1811, 0.6212], ["C", "2i", 0.2842, 0.2113, 0.4937], ["C", "2i", 0.3847, 0.7252, 0.419], ["C", "2i", 0.3824, 0.7582, 0.2905], ["C", "2i", 0.4474, 0.2596, 0.4747], ["C", "2i", 0.4526, 0.1968, 0.7283], ["H", "2i", 0.0551, 0.3327, 0.157], ["H", "2i", 0.1073, 0.6647, 0.6466], ["H", "2i", 0.1218, 0.8329, 0.2372], ["H", "2i", 0.1554, 0.1954, 0.4076], ["H", "2i", 0.1606, 0.1412, 0.637], ["H", "2i", 0.1686, 0.4671, 0.8476], ["H", "2i", 0.2667, 0.0842, 0.148], ["H", "2i", 0.3054, 0.8357, 0.7047], ["H", "2i", 0.3176, 0.5849, 0.6461], ["H", "2i", 0.3447, 0.4981, 0.0166], ["H", "2i", 0.3558, 0.0219, -0.0031], ["H", "2i", 0.3525, 0.6589, 0.9299], ["H", "2i", 0.39, 0.2637, 0.1248], ["H", "2i", 0.4439, 0.2864, 0.3766], ["H", "2i", 0.4542, 0.1664, 0.8249], ["O", "2i", 0.0828, 0.0798, 0.8239], ["N", "2i", 0.2129, 0.7601, 0.192], ["S", "2i", 0.1728, 0.6683, 0.4368]], "relaxed_in": "r²SCAN+rVV10", "starting_structure": "a measured one from the Crystallography Open Database"}, "values": {"electron_mass_mₑ": 2.7, "electron_masses_by_direction_mₑ": {"at 3° from [1−11]": 1.4, "at 26° from [111]": 3.3, "at 12° from [1−1−1]": 14}, "electron_density_of_states_mass_mₑ": 3.7, "effective_density_of_conduction_states_at_300_K_per_cm3": 1.8e+20, "conduction_bottom_at": "Γ", "distance_to_the_next_conduction_band_eV": 0.21, "hole_mass_mₑ": 7.1, "hole_masses_by_direction_mₑ": {"at 7° from [111]": 3.0, "at 13° from [10−1]": 16, "at 11° from [1−10]": 44}, "hole_density_of_states_mass_mₑ": 8.5, "effective_density_of_valence_states_at_300_K_per_cm3": 6.2e+20, "valence_top_at": "near k = (−0.15, 0.24, 0.4)", "distance_to_the_next_valence_band_eV": 0.12}, "ground_state": {"method": "r²SCAN+rVV10", "program": "dft", "energy_above_hull_meV_per_atom": 148, "magnetic_order": "none"}, "notes_on_the_results": {"notes": ["The remaining notes are on the crystal's structure and ground state.", "Its volume ends 5% smaller than in the measured structure from which it began. The calculation leaves out thermal and zero-point expansion."], "on_the_method": {"known_error": "We have no test on crystals of molecules or on bands as narrow as its holes', whose masses depend strongly on the functional, and whose real carriers often hop as small polarons."}}, "run_times": {"this_property": ["r²SCAN+rVV10 single point with band energies, 6 runs (60 atoms, 3×3×3 k-mesh): from 13 s (bands at 1 k-point) to 59 s (bands at 320 k-points) on 16 vCPUs, summing to 3.2 min.", "BoltzTraP2, band interpolation and Boltzmann transport (60 atoms, 4 bands, 462 irreducible k-points): 5 s on 4 vCPUs (AMD EPYC).", "Together these used 52 vCPU-minutes."]}}